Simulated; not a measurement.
{"material": "amorphous As₅₀Te₄₂Se₈", "nominal_atomic_percent": {"As": 50.0, "Se": 8.0, "Te": 42.0}, "how_its_cells_were_made": "A learned potential (a NEP) cooled 6 melts of about 100 atoms (starting temperature 1200 K) at 0.7 K/ps, under 0.3 GPa, and another, PET-MAD, annealed them. VASP, in r²SCAN+rVV10 without spin, then relaxed each glass's atoms and volume at 0 K. The melts were cooled under a load, which was chosen to bring six trial glasses near their measured densities. So fast a quench leaves more disorder than a real glass has, and the composition may really crystallise or unmix.", "cell": "Number 4 of 6. One cell's values scatter about the glass's.", "atoms_in_the_cell": {"As": 50, "Se": 8, "Te": 42}, "structure": {"method": "A learned potential's quench, last relaxed in r²SCAN+rVV10 by our DFT code.", "cubic_cell_side_angstrom": 14.581, "positions_angstrom": {"As": [[3.97, 6.21, 0.63], [0.41, 3.13, 4.25], [3.24, 11.99, 6.2], [14.15, 7.33, 11.74], [11.09, 13.28, 3.36], [9.94, 13.64, 5.53], [9.95, 0.59, 2.27], [12.29, 9.86, 9.87], [12.86, 9.42, 12.22], [10.58, 11.58, 10.27], [11.06, 8.14, 13.38], [4.29, 13.61, 3.01], [9.69, 8.64, 6.02], [2.51, 2.33, 1.75], [7.37, 5.65, 1.48], [13.8, 8.57, 3.13], [1.42, 10.4, 6.77], [13.66, 11.73, 1.12], [6.54, 0.67, 7.44], [5.14, 14.01, 9.12], [13.45, 12.7, 6.98], [6.06, 9.22, 1.49], [7.92, 7.87, 0.49], [5.24, 1.33, 10.69], [7.99, 1.17, 11.73], [3.46, 7.09, 11.37], [11.35, 0.34, 13.94], [4.62, 8.39, 14.17], [3.22, 7.18, 7.87], [10.34, 2.91, 5.76], [6.08, 9.31, 7.1], [11.09, 11.93, 7.0], [7.71, 6.56, 3.74], [2.01, 4.52, 2.86], [9.17, 14.05, 0.21], [9.84, 4.37, 13.2], [9.92, 5.76, 7.89], [13.39, 3.78, 9.44], [1.68, 8.04, 12.78], [7.25, 12.79, 9.71], [1.92, 1.19, 3.92], [1.51, 6.58, 0.2], [13.09, 6.63, 13.86], [10.49, 5.39, 5.48], [5.28, 0.81, 14.48], [8.28, 10.5, 6.93], [0.78, 10.57, 14.26], [3.13, 11.26, 0.24], [7.54, 1.81, 14.09], [13.25, 14.5, 3.77]], "Se": [[6.64, 7.76, 13.01], [4.9, 2.26, 1.81], [10.53, 1.16, 11.82], [7.58, 13.41, 12.03], [8.57, 14.47, 8.59], [11.7, 9.99, 5.74], [12.41, 9.68, 1.43], [4.95, 11.38, 7.78]], "Te": [[12.49, 13.97, 10.33], [2.66, 5.06, 9.75], [7.83, 12.16, 4.94], [13.11, 6.1, 2.79], [5.37, 7.75, 3.56], [0.2, 12.39, 9.91], [13.03, 5.99, 5.74], [0.14, 11.7, 4.88], [0.4, 4.28, 11.5], [1.88, 8.03, 5.76], [7.16, 6.0, 6.95], [0.84, 3.45, 7.76], [9.97, 3.15, 8.35], [7.63, 0.7, 3.46], [1.6, 8.6, 1.94], [4.26, 11.13, 3.95], [4.01, 4.5, 13.23], [1.32, 0.88, 8.86], [9.81, 8.99, 9.54], [2.25, 13.48, 1.37], [7.9, 3.12, 4.79], [5.72, 2.9, 8.64], [6.48, 8.96, 9.69], [6.78, 4.13, 12.94], [6.41, 6.18, 9.58], [9.13, 10.48, 12.38], [13.16, 2.27, 2.53], [9.75, 6.56, 11.71], [3.59, 2.06, 5.69], [9.87, 4.87, 1.19], [6.12, 13.15, 1.15], [3.87, 4.69, 4.7], [12.68, 6.2, 8.76], [13.07, 0.61, 6.32], [12.52, 12.54, 13.31], [2.65, 1.44, 11.19], [0.93, 12.79, 12.6], [2.63, 8.96, 9.62], [3.68, 11.95, 12.36], [9.39, 8.54, 3.4], [9.53, 11.43, 0.4], [12.59, 4.11, 13.37]]}}, "density": {"method": "The volume that VASP's r²SCAN+rVV10 gave after the learned potential's quench.", "known_error": "It was about 4% under the measured density in 32 chalcogenide glasses and films.", "g_per_cm3": 5.22}, "thermal_conductivity": {"method": "Calculated by the harmonic theory of Allen and Feldman, in r²SCAN+rVV10 without spin, by our plane-wave PAW DFT code. That relaxed the cell's atoms again at its volume, to 0.003 eV/Å, and found its force constants by perturbation theory, at 300 eV and Γ. They were interpolated to 4×4×4 wavevectors. The long-ranged forces of the Born charges are left out in this cell, and the levels there are smeared by 0.05 eV. A mode's diffusivity sums its couplings to the others by the heat flux, and we gave that sum's delta function a Gaussian's standard deviation of 0.34 meV, which is four spacings of the lower half of the modes. The modes have Bose–Einstein statistics, and the structure is frozen at every temperature. Anharmonicity, the long free paths of sound waves, any electrons' heat and a film's interfaces are left out.", "known_error": "It usually reads low, and it failed its check on changes. For about 35 chalcogenide glasses and films at room temperature, it gave a median of about 0.75 of the measured value, and 0.6 to 1.15 for eight in ten. Most bulk selenides read about 0.7, as did Ge₂Sb₂Te₅, the best-measured film, while one laboratory's films and two Te-rich glasses mostly read high. It followed the changes among bulk Ge–Ga–Se glasses, but among like tellurides it did worse than assuming none. Other temperatures are unchecked, and many such glasses soften or crystallise below 600 K.", "cautions": ["Some of these results are doubtful; see the notes after them."], "at_300_k_w_per_m_k": 0.128, "along_x_y_and_z_at_300_k_w_per_m_k": [0.15, 0.118, 0.115], "by_temperature_w_per_m_k": {"100 K": 0.119, "150 K": 0.124, "200 K": 0.126, "250 K": 0.127, "300 K": 0.128, "400 K": 0.128, "500 K": 0.129, "600 K": 0.129}, "notes_on_the_results": {"cautions": ["In this cell, some interpolated modes away from Γ are imaginary, and are left out.", "Its response to a field was very uneven, or off by over 10% by the program's estimate, so it was run again without the field."]}}, "run_times": ["r²SCAN+rVV10 relaxation, perturbation theory with a field and Allen–Feldman sums in our DFT code (100 atoms): 1,168 s on 16 vCPUs (AMD EPYC).", "r²SCAN+rVV10 relaxation, perturbation theory and Allen–Feldman sums in our DFT code (100 atoms): 916 s on 16 vCPUs (AMD EPYC)."]}